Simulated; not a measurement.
{"formula": "RbLaS2", "space_group": "R-3m", "property": "refractive index and optical absorption", "method": {"name": "r²SCAN+rVV10 by independent particles, moved to HSE06's gap, without excitons, local fields, phonons or spin–orbit coupling", "program": "dft", "known_error": "In our tests on 54 crystals with direct gaps over 1.2 eV, it missed the refractive index measured below the gap by 3% on average, while Abbe numbers were about a quarter too high, and absorption near the edge was often only half the measured."}, "notes": ["r²SCAN+rVV10 misplaces the f levels of La, so the transitions from or to them are unreliable.", "The onsets share the error of HSE06's gap. In our tests on 150 semiconductors to which it gave 1 to 4 eV, HSE06 missed the measured gap by 0.3 eV on average, and was up to about 1 eV too narrow in ionic ones.", "Coordinates of k are in the reciprocal axes of the conventional cell.", "The remaining notes are on the crystal's structure and ground state.", "The gap in r²SCAN+rVV10 is typically 20 to 30% too narrow, by our tests."], "structure": {"cell": {"a": 4.296, "c": 22.793}, "sites": [["Rb", "3a", 0, 0, 0], ["La", "3b", 0, 0, 0.5], ["S", "6c", 0, 0, 0.2337]], "relaxed_in": "r²SCAN+rVV10", "starting_structure": "a measured one from the Crystallography Open Database"}, "values": {"refractive_index_at_long_wavelengths": 2.12, "electronic_permittivity": 4.48, "refractive_index_at_589_nm": 2.21, "refractive_index_at_589_nm_by_polarisation": {"across c": 2.26, "along c": 2.13}, "birefringence_at_long_wavelengths": 0.104, "birefringence_at_589_nm": 0.127, "abbe_number": 15, "onset_of_direct_absorption_at_1_per_μm_eV": 3.74, "onset_above_band_gap_eV": 0.27, "onset_of_direct_absorption_at_10_per_μm_eV": 3.85, "direct_absorption_at_589_nm_per_μm": 0, "efficiency_of_an_ideal_solar_cell_0.5_μm_thick_by_direct_absorption_percent": 0.4}, "measured": ["The measured optical gap is 3.84 eV, at room temperature, from photoluminescence excitation spectra, on an Eu-doped single crystal, taken here to be of the form with space group R-3m (Jarý et al., Materials, 2015).", "A measured optical gap includes the effect of vibrations, which usually narrow it, by as much as 1 eV in the widest gaps. The exciton's binding lowers it too, and only some calculations include that. It can lie above a calculated one where the gap is indirect or forbidden, or where it is read from a Tauc plot, which depends on the kind of transition that is assumed."], "ground_state": {"method": "r²SCAN+rVV10", "program": "dft", "energy_above_hull_meV_per_atom": 0, "magnetic_order": "none"}, "notes_on_the_results": {"notes": ["Every transition is moved up by 0.61 eV, which makes the least direct gap 3.74 eV, as in HSE06. The band gap in HSE06 is 3.47 eV, and without phonons nothing is absorbed between the two.", "The transition across r²SCAN+rVV10's least direct gap, at the zone-boundary point k = (0, 0.5, 1), is allowed: its Kane energy 2|p|²/m is 1.3 eV, as a mean over polarisations (2.0 across c and 0.00 along c). Another strong transition lies only 0.04 eV higher, and isn't counted.", "The polarisations' onsets lie close together: their spread, from where one reaches 1 per μm to where all do, is 0.02 eV.", "Up to 11 eV, the mean ε₂, smoothed, has peaks of 4.7 at 4.5 eV, 6.0 at 5.3 eV and 6.6 at 7.1 eV."]}, "run_times": {"this_property": ["HSE06 single point with band energies (4 atoms, 81 k-points, bands at 2 k-points): 21 s on 16 vCPUs (Intel Xeon).", "r²SCAN+rVV10 single point with independent-particle optics, 2 runs (4 atoms, 196 k-points): 12 s (1 k-point for the optics, 22 empty bands) and 3.3 min (34 empty bands) on 4 vCPUs.", "Together these used 20 vCPU-minutes."]}}